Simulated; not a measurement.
{"formula": "Ba3V2O8", "space_group": "R-3m", "property": "point defect", "of": {"defect": "N on O's site", "site": ["O", "6c", 0, 0, 0.3276]}, "method": {"name": "r²SCAN supercell at one k-point, searched from several starting structures in PBEsol, relaxed in VASP, given its energies by single points in our DFT code, corrected for its size, and set against HSE06's band edges", "program": "VASP 6.6.1 for the supercells' structures, with our DFT code for their energies, our DFT code for the band edges and the permittivity, and pydefect 0.10.1 for the correction", "known_error": "Twenty-four acceptors' levels were 0.26 eV from measured ones on average, and mostly too deep; formation energies were 0.5 eV off for Schottky and Frenkel pairs, nearly all in halides, and a like calculation of neutral oxygen vacancies was 0.8 eV off. All those tests but the oxygen vacancies' had VASP's energies for the supercells, and not our DFT code's. The cells weren't relaxed again in our DFT code, which would usually change the energies only slightly. A capture's relaxation and emission peak are more sensitive to that."}, "notes": ["No charge more positive than +3 was calculated, though it may reach one, so a level may be missing, and the formation energy too high. Only the nearest neighbours are listed, so longer bonds may be left out. In such a compound of V, HSE06's gap may be too wide as well as too narrow, and the levels' depths err with it. The edges' error also passes into the formation energies of charged states, and of those with a shallow or localised carrier.", "The remaining notes are on the crystal's structure and ground state.", "In our tests on thirteen oxides of pentavalent V, the gap in r²SCAN was from 13% narrower than the measured one to 30% wider, and more often wider."], "structure": {"cell": {"a": 5.79, "c": 21.344}, "sites": [["Ba", "3a", 0, 0, 0], ["Ba", "6c", 0, 0, 0.2051], ["V", "6c", 0, 0, 0.4072], ["O", "6c", 0, 0, 0.3276], ["O", "18h", 0.161, 0.839, 0.5657]], "relaxed_in": "r²SCAN", "starting_structure": "a measured one from the Crystallography Open Database"}, "values": {"host_band_gap_eV": 5.38, "stable_charges": null, "transition_levels": [{"charges": "+3/+2", "above_valence_band_eV": null, "below_conduction_band_eV": null}, {"charges": "+2/+1", "above_valence_band_eV": 1.87, "below_conduction_band_eV": 3.51}, {"charges": "+1/-1", "above_valence_band_eV": 2.36, "below_conduction_band_eV": 3.02}], "formation_energy_with_fermi_level_at_valence_band_top_eV": {"+3": null, "+2": null, "+1": -0.05, "0": 2.31, "-1": 4.67}, "formation_energy_with_fermi_level_in_mid_gap_eV": 1.98, "growth_for_these_energies": {"favours_the_defect": "most", "chemical_potentials_from_elements_at_0_K_eV": {"N": -1.03, "O": -3.96}, "in_equilibrium_with": ["N₂ gas at 1000 K and 1 bar", "solid VN from the Materials Project", "solid Ba₂VO₃N from our own calculations"]}, "unpaired_electrons": {"+3": null, "+2": null, "+1": 0, "-1": 0}, "capture_of_a_carrier": {"charge_before": 0, "captures": "electron", "zero_phonon_line_eV": 3.03, "relaxation_energy_eV": 1.21, "mean_phonon_energy_meV": 66, "huang_rhys_factor": null, "classical_barrier_to_nonradiative_capture_eV": null, "emission_peak_if_radiative_eV": 1.82, "emission_width_at_300_K_eV": 0.72}}, "ground_state": {"method": "r²SCAN", "program": "our DFT code", "energy_above_hull_meV_per_atom": 0, "magnetic_order": "none"}, "notes_on_the_results": {"notes": ["Charges from +3 to −1 were calculated, in a supercell of 52 atoms whose images lie 9.8 Å apart. There, at one mean-value k-point, away from Γ, VASP relaxed 15 defect structures with PBEsol, and then, with r²SCAN, the best at each charge that the defect held. A relaxation stops, often at its first step in the second functional, once it is predicted to gain under 4 meV more in the first or 8 meV in the second, and that gain is counted. One that runs out of steps may have up to 50 meV left. The size correction (after Kumagai and Oba) uses a static permittivity of 10 to 24 by axis. Of two sites it is on the one that is lowest at a charge of −1, by 0.02 eV in PBEsol. Its other charges were started only there, and on another site its levels may differ.", "Aligned by the mean electrostatic potential, HSE06's valence-band top lies 0.71 eV below r²SCAN's, and its conduction-band bottom 0.54 eV above r²SCAN's, whose gap is 4.14 eV with the supercell's settings. Unless it is said below, a deep level stays put while those edges move, so its depth changes by that edge's shift.", "The formation energies and levels are from single points in our DFT code with r²SCAN, at the same k-point, on the structures that VASP relaxed: the perfect cell's and the defect's at charges of +3, +2, +1, 0 and −1. The elements' energies are our DFT code's too, as the chemical potentials are. The structures, the spins, the orbitals that decide which states count and the relaxation that follows a capture are VASP's. So are r²SCAN's own gap and band edges above, and the energy by which the perfect crystal traps a carrier, which therefore compares only roughly with the energies here.", "The level (+1/−1) takes more than one electron at once, but there the charge 0 lies 0.01 eV higher, so near that a negative U isn't shown.", "At a charge of −1, it has 1 V at 1.69 Å, where O had 1 V at 1.70 Å. At a charge of +1, it has 1 O at 1.48 Å and 1 V at 1.86 Å, where O had 1 V at 1.70 Å, and lies 1.0 Å off the site, and one O atom has moved 0.9 Å towards the defect's site. At a charge of +2, with one unpaired electron and 59% of the atoms' spin on one N, it has 1 O at 1.36 Å, where O had 1 V at 1.70 Å, and lies 1.0 Å off the site, and one O atom has moved 1.0 Å towards the defect's site. At a charge of +3, it has 2 O at 1.40 to 1.48 Å, where O had 1 V at 1.70 Å, and lies 1.2 Å off the site, and 2 O atoms have moved 1.0 to 1.2 Å towards the defect's site.", "At a charge of 0 the defect can capture an electron from the conduction-band bottom, which frees 3.03 eV. The atoms then move, by 5.3 amu^½ Å in mass-weighted distance, and give 1.21 eV to phonons, so the emission peaks at 1.82 eV. Of that relaxation, 0.46 eV is the correction for the cell's size, mostly for the ions' polarisation beyond it. The motion and its forces are only those within the cell. By the forces that set off that motion, the phonons' mean energy is 66 meV. That makes the band 0.66 eV wide at half its height in the cold, and 0.72 eV at 300 K. The classical barrier to capture and the Huang–Rhys factor are too sensitive to the small forces that were left on the initial structure to be given. Any error in HSE06's gap passes into these energies. This capture is at the level (0/−1), 2.35 eV above the valence-band top and 3.03 eV below the conduction-band bottom. That isn't among the levels above, since the state at a charge of 0 misses being stable by 0.01 eV where it comes nearest. In that state, with one unpaired electron and 68% of the atoms' spin on one N, it has 1 V at 1.79 Å, where O had 1 V at 1.70 Å, and lies 0.3 Å off the site. Stiff modes rule the phonons' mean energy, and far softer ones the atoms' motion, so a Huang–Rhys factor made from that energy couldn't be trusted. The electron is taken from its band's edge, though by this method it first traps itself in this crystal, by 0.72 eV, which would lower the zero-phonon line by as much. In our tests in GaN, this method's emission peaks were 0.15 to 0.9 eV too low.", "N₂ and O₂ are taken as no richer than at 1000 K and 1 bar, and all else is at 0 K. With the Fermi level near enough to the valence-band top, or less than 0.72 eV below the conduction-band bottom, its energy is below zero, so it would form until it had pushed the Fermi level back.", "With two or more holes, this defect may have a lower structure than the search found, since the atoms around it can then bond or move in more ways than were tried. So the values that this is likeliest to change aren't given, and the others are for the structures that were found."]}, "run_times": {"this_property": ["Our DFT code, r²SCAN single point, 7 runs: from 14 s (52 atoms, 1 k-point, charged cell) to 29 s (52 atoms, 1 k-point, spin-polarised) on 4 vCPUs (Intel Xeon), summing to 2.5 min.", "Our DFT code, HSE06 single point with band energies (13 atoms, 25 k-points, bands at 3 k-points): 24 s on 16 vCPUs (AMD EPYC).", "Our DFT code, r²SCAN single point with band energies (13 atoms, 108 k-points, bands at 4 k-points): 6 s on 4 vCPUs (AMD EPYC).", "Our DFT code, r²SCAN DFPT Γ-point phonons, permittivity and Born charges with their ground state (13 atoms, 4×4×4 k-mesh, 4×4×4 k-mesh for the density and further k-points of its own for the field's response): 41 s on 4 vCPUs (AMD EPYC 9R45).", "pydefect, finite-size charge corrections, 18 runs: 2 to 3 s each on 4 vCPUs (Intel Xeon), summing to 38 s.", "Its runs, timed or not, include those on the perfect crystal, and any on an element, but not those behind its hull of competing phases."]}}